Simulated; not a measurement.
{"formula": "PdBe5", "space_group": "F-43m", "property": "surface energy and work function", "of": {"face": "(1 0 0)", "terminations": ["2 Be, with Pd at 0.75 Å beneath it as cut", "Be, with 2 Be at 0.75 Å beneath it as cut"]}, "method": {"name": "r²SCAN on a slab", "program": "dft", "known_error": "In our r²SCAN tests, work functions were 0.2 eV too low on average and up to 0.7 (37 faces of 16 crystals), and five elements' mean surface energies within 21% of measurement; compounds' are untested."}, "notes": ["The surface stress is rough: in our test on one face of a metal, it went from 0.8 to 1.9 N/m with the mesh and the thickness.", "The cut breaks 56.0 Be–Be (2.12 to 2.48 Å) and 33.6 Pd–Be (2.48 to 2.59 Å) bonds per nm², for the two new faces together.", "The slab's two sides differ, so its energy and stress are their means, and any pair of numbers is in the order of the terminations.", "The slab is bare and stoichiometric. A learned potential (PET-OMat) chose its cut and starting positions, from which r²SCAN relaxed it, with its middle held. A reconstruction may have been missed, and no other thickness was tried."], "structure": {"cell": {"a": 5.975}, "sites": [["Pd", "4a", 0, 0, 0], ["Be", "4c", 0.25, 0.25, 0.25], ["Be", "16e", 0.6248, 0.6248, 0.6248]], "relaxed_in": "r²SCAN", "starting_structure": "a calculated one from the Materials Project", "slab": {"atoms": 30, "thickness_A": 14.9, "surface_cell": {"a": 4.23, "b": 4.23, "gamma": 90.0}}}, "values": {"mean_surface_energy_J_per_m2": 2.5, "work_function_eV": [4.79, 4.81], "mean_tensile_surface_stress_averaged_over_directions_N_per_m": 0.9, "outer_atoms_move_out_from_slab_middle_A": [{"Be": -0.1}, {"Be": -0.39}]}, "ground_state": {"method": "r²SCAN", "program": "dft", "energy_above_hull_meV_per_atom": 0, "magnetic_order": "none"}, "notes_on_the_results": {"notes": ["Another cut of this face gives 2.51 J/m²."]}, "run_times": {"this_property": ["The learned potential PET-OMat, first guess at the structure, which DFT may not use (6 atoms): 11 s on 4 vCPUs (Intel Xeon).", "The learned potential PET-OMat, screening and relaxations of candidate slabs, 3 runs (at most 112 atoms): from 39 s (1 face) to 1.8 min (7 faces) on 16 vCPUs, summing to 3.4 min.", "r²SCAN relaxation in a fixed cell, 5 runs (cell with vacuum): from 14 s (30 atoms, 81 k-points, 5 steps) to 39 s (60 atoms, 49 k-points, 5 steps) on 16 vCPUs (AMD EPYC), summing to 2.0 min.", "r²SCAN single point, 6 runs: from 10 s (30 atoms, 169 k-points, cell with vacuum) to 45 s (60 atoms, 100 k-points, cell with vacuum) on 16 vCPUs (AMD EPYC), summing to 2.5 min.", "r²SCAN single point, 3 runs (6 atoms): from 34 s (3,211 k-points) to 79 s (4,030 k-points) on 4 vCPUs (AMD EPYC), summing to 2.5 min.", "Together these used 2.3 vCPU-hours.", "These runs were for 5 cuts of its faces together."]}}